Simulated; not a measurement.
{"formula": "Rb2HgSeBr6", "space_group": "I4/mmm", "property": "effective masses", "method": {"name": "r²SCAN+rVV10 without spin–orbit coupling or phonons, as the bare bands' conductivity masses, averaged over each edge's carriers at 300 K", "program": "The DFT code and BoltzTraP2 26.3.1", "known_error": "In our tests against HSE06 with spin–orbit coupling, r²SCAN's mean masses were 8% off for the electrons of 12 semiconductors and 13% off for the holes of nine, which were mostly too light."}, "notes": ["A carrier's mass is the harmonic mean over directions.", "The distance to the next band is the least at one k-point, among the states within 0.1 eV of the edge.", "Coordinates of k are in the reciprocal axes of the conventional cell.", "The remaining notes are on the crystal's structure and ground state.", "The gap of a halide in r²SCAN+rVV10 is typically 25 to 35% too narrow, by our tests."], "caution": "Some of these results are doubtful; see the notes after them.", "structure": {"cell": {"a": 7.853, "c": 11.351}, "sites": [["Rb", "4d", 0, 0.5, 0.25], ["Hg", "2a", 0, 0, 0], ["Se", "2b", 0, 0, 0.5], ["Br", "4e", 0, 0, 0.2204], ["Br", "8h", 0.268, 0.268, 0]], "relaxed_in": "r²SCAN+rVV10", "starting_structure": "a calculated one from the Alexandria database"}, "values": {"electron_mass_mₑ": 0.33, "electron_masses_by_direction_mₑ": {"in the ab plane": 0.89, "along c": 0.15}, "electron_density_of_states_mass_mₑ": 1.3, "effective_density_of_conduction_states_at_300_K_per_cm3": 3.6e+19, "conduction_bottom_at": "near k = (0.46, 0, 0)", "distance_to_the_next_conduction_band_eV": 0.83, "hole_mass_mₑ": 0.76, "hole_masses_by_direction_mₑ": {"in the ab plane": 4.9, "along c": 0.28}, "hole_density_of_states_mass_mₑ": 3.4, "effective_density_of_valence_states_at_300_K_per_cm3": 1.6e+20, "valence_top_at": "zone-boundary point k = (0, 0, 1)", "distance_to_the_next_valence_band_eV": 0.87}, "ground_state": {"method": "r²SCAN+rVV10", "program": "dft", "energy_above_hull_meV_per_atom": 77, "magnetic_order": "none"}, "notes_on_the_results": {"notes": ["HSE06 puts the valence top near k = (0, 0, 0.67), so the holes' masses may differ from these."]}, "run_times": {"this_property": ["r²SCAN+rVV10 single point with band energies, 2 runs (10 atoms, 3×3×3 k-mesh): 10 s (bands at 2 k-points) and 19 s (bands at 22 k-points) on 4 vCPUs (Intel Xeon).", "r²SCAN+rVV10 single point with band energies, 5 runs (10 atoms, 3×3×3 k-mesh): from 14 s (bands at 124 k-points) to 32 s (bands at 320 k-points) on 16 vCPUs (Intel Xeon), summing to 1.8 min.", "BoltzTraP2, band interpolation and Boltzmann transport (10 atoms, 3 bands, 611 irreducible k-points): 9 s on 4 vCPUs (AMD EPYC).", "Together these used 31 vCPU-minutes."]}}